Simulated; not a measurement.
{"series": "Mo(PhEt)2* + O* → Mo(PhEt)* + cyclo[C(CH2CH3)(O)CHCHCHCHCH]* (PhEt is ethylbenzene, C8H10), on the clean faces of conductors", "what_changes": "the face", "about": "These values are gathered from the members' own records, and the series may have further members that aren't given here. A pair of members is compared in the methods that have both. The methods disagree on it if two put it in opposite orders, each by more than any stated margin, and it's otherwise too close to tell if one is within that margin. Signs are counted likewise. A percentage is null where the mean size is within the margin. Agreement between methods doesn't show that they're right.", "quantities": [{"quantity": "the reaction's energy, in eV", "methods_and_checks": ["Plane-wave PAW DFT. rev-vdW-DF2 made the structures and vibrations, from starts that learned potentials proposed, and r²SCAN+rVV10, optB88-vdW and RPBE are single points on those structures. optB88-vdW is close kin to rev-vdW-DF2, so their agreement shows little, and RPBE has no dispersion, so it binds large fragments too weakly. A star marks what is adsorbed. Each fragment is alone in its cell on a clean face, where a film that grows is crowded and rough. Energies are electronic, with no zero-point energy unless they say so. Against 9 binding energies of H, O and small molecules on Ru, Rh and Ir, derived from measurements, the mean absolute error was 0.33 eV (29% of the mean size) in rev-vdW-DF2, 0.49 (43%) in r²SCAN+rVV10, 0.33 (29%) in optB88-vdW and 0.29 (25%) in RPBE. In rev-vdW-DF2, all of them were too strong. RPBE's error is mostly that of NH₃ and two alkanes, which it binds too weakly or not at all. In rev-vdW-DF2, 7 differences between them of over 0.2 eV (0.61 on average) were 25% off, and 100% had the right sign. So rev-vdW-DF2 missed our pass mark (0.2 eV and 25%, with differences under 50% off and 85% right in sign). Trends between faces are barely tested. No measured case had a halogen, a precursor or a large ligand, or was on Mo or a compound. In all 26 whole reactions that were checked against tabulated enthalpies (of metal halides, carbonyls and RuO₄), all four methods put the way from the gaseous precursor to the film too far uphill, by a mean 1.6 to 1.9 eV a molecule (47% to 57% of the mean size). Their spread doesn't show this error, and how it's shared among the steps is unknown."], "members": [{"member": "Mo(110)", "note": "Mo(PhEt)2* is taken as it lands from the gas, with no full bond from its Mo to the slab. A form with one may be much lower, and may be the one in which it lands on another face. Mo(PhEt)* has a ring that lies on the slab, and holds its Mo by only one carbon, so it's well on the way to splitting.", "rev-vdW-DF2": -1.53, "r²SCAN+rVV10": -1.68, "optB88-vdW": -1.36, "RPBE": -0.71}, {"member": "Mo(321)", "note": "Mo(PhEt)2* has a ring that lies on the slab, and holds its Mo by only one carbon, so it's well on the way to splitting. Mo(PhEt)* has a ring that lies on the slab, and holds its Mo by only one carbon, so it's well on the way to splitting.", "rev-vdW-DF2": 1.06, "r²SCAN+rVV10": 1.05, "optB88-vdW": 1.15, "RPBE": 1.4}], "agreement": {"margin": 0.05, "all methods but RPBE": {"on_each_member's_sign": {"agree": 2, "disagree": 0}, "on_each_pair's_order": {"agree": 1, "disagree": 0}}, "all methods": {"on_each_member's_sign": {"agree": 2, "disagree": 0}, "on_each_pair's_order": {"agree": 1, "disagree": 0}}, "r²SCAN+rVV10 against rev-vdW-DF2": {"on_each_member's_sign": {"agree": 2, "disagree": 0}, "on_each_pair's_order": {"agree": 1, "disagree": 0}, "mean_difference": -0.08, "mean_absolute_difference_as_percent_of_the_mean_size": 6.2, "mean_absolute_difference_in_changes_between_members_as_percent_of_their_mean_size": 5.4}, "optB88-vdW against rev-vdW-DF2": {"on_each_member's_sign": {"agree": 2, "disagree": 0}, "on_each_pair's_order": {"agree": 1, "disagree": 0}, "mean_difference": 0.13, "mean_absolute_difference_as_percent_of_the_mean_size": 10.0, "mean_absolute_difference_in_changes_between_members_as_percent_of_their_mean_size": 3.1}, "RPBE against rev-vdW-DF2": {"on_each_member's_sign": {"agree": 2, "disagree": 0}, "on_each_pair's_order": {"agree": 1, "disagree": 0}, "mean_difference": 0.58, "mean_absolute_difference_as_percent_of_the_mean_size": 44.8, "mean_absolute_difference_in_changes_between_members_as_percent_of_their_mean_size": 18.5}}}, {"quantity": "the barrier, as the rise from the reactants to the highest of them, the top and the products, in eV", "methods_and_checks": ["Plane-wave PAW DFT. rev-vdW-DF2 made the structures and vibrations, from starts that learned potentials proposed, and r²SCAN+rVV10, optB88-vdW and RPBE are single points on those structures. optB88-vdW is close kin to rev-vdW-DF2, so their agreement shows little, and RPBE has no dispersion, so it binds large fragments too weakly. A star marks what is adsorbed. Each fragment is alone in its cell on a clean face, where a film that grows is crowded and rough. Energies are electronic, with no zero-point energy unless they say so. Against 15 barriers of small molecules on Ru, Rh, Ir and NiAl, derived from measurements (three are those of functionals that match molecular beams, one of them RPBE), the mean absolute error was 0.41 eV (46% of the mean size) in rev-vdW-DF2, 0.50 (55%) in r²SCAN+rVV10, 0.35 (39%) in optB88-vdW and 0.16 (18%) in RPBE. On average rev-vdW-DF2 put the 7 from the gas 0.56 eV (77%) too low, the 5 splittings on the surface 0.29 eV (31%) too low and the 3 recombinations 0.28 eV (22%) too high. In rev-vdW-DF2, 29 differences between them of over 0.2 eV (0.87 on average) were 58% off, and 86% had the right sign. So rev-vdW-DF2 missed our pass mark (0.2 eV and 25%, with differences under 50% off and 85% right in sign). RPBE met it. Trends between faces are barely tested. No measured case had a halogen, a precursor or a large ligand, or was on Mo or a silicide. In all 26 whole reactions that were checked against tabulated enthalpies (of metal halides, carbonyls and RuO₄), all four methods put the way from the gaseous precursor to the film too far uphill, by a mean 1.6 to 1.9 eV a molecule (47% to 57% of the mean size). Their spread doesn't show this error, and how it's shared among the steps is unknown."], "members": [{"member": "Mo(110)", "note": "On the lowest proposed path DFT couldn't converge this step's saddle, so the barrier is only an estimate, which may be too high or too low. Mo(PhEt)2* is taken as it lands from the gas, with no full bond from its Mo to the slab. A form with one may be much lower, and may be the one in which it lands on another face. Mo(PhEt)* has a ring that lies on the slab, and holds its Mo by only one carbon, so it's well on the way to splitting. ", "rev-vdW-DF2": 1.45, "r²SCAN+rVV10": 1.46, "optB88-vdW": 1.53, "RPBE": 1.37}, {"member": "Mo(321)", "note": "Mo(PhEt)2* has a ring that lies on the slab, and holds its Mo by only one carbon, so it's well on the way to splitting. Mo(PhEt)* has a ring that lies on the slab, and holds its Mo by only one carbon, so it's well on the way to splitting. ", "rev-vdW-DF2": 2.32, "r²SCAN+rVV10": 2.44, "optB88-vdW": 2.17, "RPBE": 2.45}], "agreement": {"margin": 0.05, "all methods but RPBE": {"on_each_member's_sign": {"agree": 2, "disagree": 0}, "on_each_pair's_order": {"agree": 1, "disagree": 0}}, "all methods": {"on_each_member's_sign": {"agree": 2, "disagree": 0}, "on_each_pair's_order": {"agree": 1, "disagree": 0}}, "r²SCAN+rVV10 against rev-vdW-DF2": {"on_each_member's_sign": {"agree": 2, "disagree": 0}, "on_each_pair's_order": {"agree": 1, "disagree": 0}, "mean_difference": 0.065, "mean_absolute_difference_as_percent_of_the_mean_size": 3.4, "mean_absolute_difference_in_changes_between_members_as_percent_of_their_mean_size": 12.6}, "optB88-vdW against rev-vdW-DF2": {"on_each_member's_sign": {"agree": 2, "disagree": 0}, "on_each_pair's_order": {"agree": 1, "disagree": 0}, "mean_difference": -0.035, "mean_absolute_difference_as_percent_of_the_mean_size": 6.1, "mean_absolute_difference_in_changes_between_members_as_percent_of_their_mean_size": 26.4}, "RPBE against rev-vdW-DF2": {"on_each_member's_sign": {"agree": 2, "disagree": 0}, "on_each_pair's_order": {"agree": 1, "disagree": 0}, "mean_difference": 0.025, "mean_absolute_difference_as_percent_of_the_mean_size": 5.6, "mean_absolute_difference_in_changes_between_members_as_percent_of_their_mean_size": 24.1}}}]}